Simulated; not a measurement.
{"formula": "Ba6Fe8S15", "space_group": "I4/m", "property": "Bader charges", "method": {"name": "r²SCAN, with Bader's analysis of the density", "program": "our DFT code", "known_error": "In our tests on over 100 crystals, our DFT code's and VASP's mean charges of an element differed by 0.01 e in the median, and by about 0.3 e at most, in perchlorates, where our DFT code's match a calculation with all the electrons."}, "notes": ["Sites are numbered by element in the order of the structure's list, and are given only where an element's atoms differ by 0.05 e or more.", "A Bader charge is not an oxidation state: in a salt it's usually smaller, and in an alloy it also counts how the atoms share the space.", "Our own script averages the atoms' charges, and gives any maximum of the density on a bond between two like atoms of a non-metal or metalloid to those atoms.", "The remaining notes are on the crystal's structure and ground state.", "r²SCAN's large moments can open a gap in a chalcogenide or pnictide of Fe, Co or Ni that is really a metal, as FeSe is, though a real gap may also be over twice as wide.", "r²SCAN can choose the wrong magnetic order, or give one to a crystal that really has none."], "values": {"mean_charges_e": {"Ba": 1.51, "Fe": 1.04, "S": -1.16}, "charges_of_unlike_sites_e": {"S1": -1.43, "S2": -1.21, "S3": -1.07, "S4": -1.16}, "mean_basin_volumes_Å3": {"Ba": 26.4, "Fe": 12.2, "S": 28.1}}, "structure": {"cell": {"a": 11.55, "c": 10.15}, "sites": [["Ba", "4e", 0, 0, 0.3044], ["Ba", "8h", 0.1266, 0.2516, 0], ["Fe", "16i", 0.0636, 0.3452, 0.3703], ["S", "2a", 0, 0, 0], ["S", "4c", 0, 0.5, 0], ["S", "8h", 0.3065, 0.6105, 0], ["S", "16i", 0.078, 0.7233, 0.2304]], "relaxed_in": "r²SCAN", "starting_structure": "a measured one from the Crystallography Open Database"}, "ground_state": {"method": "r²SCAN", "program": "our DFT code", "energy_above_hull_meV_per_atom": 14, "magnetic_order": "antiferromagnetic"}, "run_times": {"this_property": ["Our DFT code, r²SCAN single point with Bader charges (58 atoms, 36 k-points, spin-polarised): 2.0 min on 16 vCPUs (AMD EPYC)."]}}